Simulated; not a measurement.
{"fragment": "OSiO", "formula": "SiO2", "face": "γ-TiAl(110)", "about": "Part of a survey of atoms and small clusters of C, B, Si and P, some with N or O, which a precursor or co-reactant might leave in the thermal atomic layer deposition of TiAl on itself. The slab was cut from the crystal at rev-vdW-DF2's lattice (a = 2.808, c = 4.064 Å), and is 8.4 Å thick, with its lowest 57% of atoms held and Al outermost. Its indices are those of the usual four-atom cell, whose a is √2 times that one. In rev-vdW-DF2 it had the lowest surface energy, by only 1 to 3%, of 8 endings of 5 low-index faces that aren't polar, each in its smallest cell, at chemical potentials midway between those of the film's equilibria with its two neighbouring solids. In rev-vdW-DF2's tests of this slab with Cl, CO and an adatom, a finer k-mesh than the energies' moved an energy of adsorption by up to 0.02 eV (1.3%), a wider cell (where the site was the same) by 0.02 eV (1.4%), and more held layers by 0.09 eV (6.0%), where the percentages are of those energies' mean size. The film is taken to be this form of the crystal, though it may grow in another, or be amorphous. The clean slab has no moment in rev-vdW-DF2, but r²SCAN+rVV10 has a magnetic state that is 5 meV an atom lower, which isn't used.", "method": "Plane-wave PAW DFT. rev-vdW-DF2 made the structures and vibrations, from starts that learned potentials proposed, and r²SCAN+rVV10, optB88-vdW and RPBE are single points on those structures. optB88-vdW is close kin to rev-vdW-DF2, so their agreement shows little, and RPBE has no dispersion, so it binds large fragments too weakly. A star marks what is adsorbed. Each fragment is alone in its cell on a clean face, where a film that grows is crowded and rough. Energies are electronic, with no zero-point energy unless they say so. The slab is Al48Ti36, with its lowest 48 atoms held, in a cell of 1.37 nm² by 22.5 Å, with a dipole correction. Its k-mesh is 2×2 shifted for structures and 3×3 for energies, which are extrapolated from a Gaussian smearing of 0.2 eV. Each energy had a search for lower electronic states. rev-vdW-DF2's also tested for a magnet, and the other methods have spin only where it found one. Free molecules and solids were relaxed in rev-vdW-DF2 too, in cells and meshes of their own, and each method has one cutoff for them and the slab. Atoms count as bonded within 1.22 times the sum of their covalent radii plus 0.1 Å, and hollows of different stacking aren't told apart. Wavenumbers are with the slab held still, so by the reduced mass the stretch of a bond to one of its atoms is too low, by up to about half where that atom is much the lighter.", "search": "The learned potential PET-MAD relaxed 112 starts, which were made by docking it at random sites. It then tried 64 changes to the lowest. Another learned potential relaxed 144 more starts. DFT relaxed 5 of the proposed structures.", "known_errors": ["Against 9 binding energies of H, O and small molecules on Ru, Rh and Ir, derived from measurements, the mean absolute error was 0.33 eV (29% of the mean size) in rev-vdW-DF2, 0.49 (43%) in r²SCAN+rVV10, 0.33 (29%) in optB88-vdW and 0.29 (25%) in RPBE. In rev-vdW-DF2, all of them were too strong. RPBE's error is mostly that of NH₃ and two alkanes, which it binds too weakly or not at all. In rev-vdW-DF2, 7 differences between them of over 0.2 eV (0.61 on average) were 25% off, and 100% had the right sign. So rev-vdW-DF2 missed our pass mark (0.2 eV and 25%, with differences under 50% off and 85% right in sign). Trends between faces are barely tested. No measured case had a halogen, a precursor or a large ligand, or was on Mo or a compound.", "No measured case had B, Si, P, a bare cluster or a C–C scission, and the error in an energy of formation grows with each atom.", "A random 75 early fragments were searched again, about three times as hard and from another seed. In rev-vdW-DF2 that found a state over 0.1 eV lower (3% of a mean formation energy) in 6 of them, by at most 0.8 eV. The larger ones among them had had about 50 to 65 starts on PET-MAD, where later ones have 112."], "formation_energy_eV": {"reaction": "2 H2O(g) + SiH4(g) → OSiO* + 4 H2(g)", "rev-vdW-DF2": -3.38, "r²SCAN+rVV10": -3.25, "optB88-vdW": -3.6, "RPBE": -2.05, "range": "1.55 eV, 50% of their mean size (0.35 eV without RPBE)", "signs": "agree"}, "in_rev-vdW-DF2": {"bonded": "O to 1 Al and 2 Ti; Si to 2 Al and 1 Ti; O to 2 Al", "bonds_to_the_slab_Å": {"O1–Al(s)": [1.88], "O1–Ti(s)": [2.09, 2.21], "Si2–Al(s)": [2.69, 2.87], "Si2–Ti(s)": [2.7], "O3–Al(s)": [1.87, 1.88]}, "own_bonds_Å": {"O1–Si2": 1.78, "Si2–O3": 1.81}, "bader_charge_e": -2.55, "bader_charges_e": {"O1": -1.66, "Si2": 0.86, "O3": -1.75}, "work_function_eV": {"clean": 4.29, "with_it": 4.27}, "d_band_centre_of_the_bonded_atoms_when_clean_eV": 1.13, "largest_move_of_a_slab_atom_Å": 0.43, "wavenumbers_cm-1": "166 178 249 296 313 406 491 519 589", "poses_and_their_eV_above_it_on_the_structures_mesh": [["O to 1 Al and 2 Ti; Si to 2 Al and 1 Ti; O to 2 Al", 0.0], ["O to 2 Al and 1 Ti (×2); Si to 2 Al and 2 Ti", 0.1], ["O to 1 Al and 2 Ti (×2); Si to 2 Al and 1 Ti", 0.22], ["O to 2 Al; Si to 4 Al and 1 Ti; O to 1 Al and 2 Ti", 0.24], ["O to 1 Al (×2); Si to 2 Al and 2 Ti", 0.27]], "structure_Å": "O1 0.00 0.00 0.34; Si2 -0.26 -1.40 1.42; O3 -1.98 -1.43 0.84; Ti(s) -0.51 -1.43 -1.28; Ti(s) -0.51 1.32 -1.21; Al(s) 1.87 0.05 0.15; Al(s) 1.53 -2.86 0.03; Al(s) -2.70 -2.93 -0.02; Al(s) -2.88 0.00 0.05"}, "run_times": ["a search for a fragment's poses with the learned potential PET-MAD (87 atoms): 615 s on 16 vCPUs (Intel Xeon).", "relaxations with a learned potential, and not DFT (87 atoms): 17 s on one shared H100.", "rev-vdW-DF2 relaxation of a slab, 6 runs (84 to 87 atoms): 24 to 174 s each on 16 vCPUs (AMD EPYC, Intel Xeon).", "rev-vdW-DF2 single point on a slab, with a search for lower electronic states, 3 runs (84 to 87 atoms): 16 to 269 s each on 16 vCPUs (AMD EPYC).", "r²SCAN+rVV10 single point on a slab, with a search for lower electronic states, 2 runs (84 to 87 atoms): 80 to 243 s each on 16 vCPUs (AMD EPYC, Intel Xeon).", "optB88-vdW single point on a slab, with a search for lower electronic states, 2 runs (84 to 87 atoms): 35 to 50 s each on 16 vCPUs (AMD EPYC).", "RPBE single point on a slab, with a search for lower electronic states, 2 runs (84 to 87 atoms): 23 to 109 s each on 16 vCPUs (AMD EPYC, Intel Xeon).", "rev-vdW-DF2 force constants of an adsorbate by finite differences in the DFT code (87 atoms): 338 s on 16 vCPUs (Intel Xeon)."]}